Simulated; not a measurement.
{"formula": "Ga3AlP4", "space_group": "I-42m", "property": "point defect", "of": {"defect": "Al on Ga's site", "site": ["Ga", "2a", 0, 0, 0]}, "method": {"name": "HSE06 supercell at one k-point, with the atoms held where r²SCAN left them after a search in PBEsol, and corrected for its size", "program": "VASP 6.6.1, with our DFT code for the band gap and the permittivities, and pydefect 0.10.1 for the correction", "known_error": "This sort of defect wasn't checked systematically, but donors' levels deeper than 0.1 eV were 0.3 eV from measured ones on average, and anion vacancies' 0.5 eV."}, "notes": ["VASP then ran HSE06 on one of the defect's structures and on the perfect cell, with the atoms held. Those are the states that were stable in r²SCAN or might become so, and the hybrid hasn't tested any other charge. The valence-band top is the perfect cell's highest level, moved by r²SCAN's step from its k-point to the true top, and the gap of 2.3 eV is HSE06's by our DFT code.", "An electron that might trap itself beside it wasn't sought. Only the nearest neighbours are listed, so longer bonds may be left out.", "The remaining notes are on the crystal's structure and ground state.", "The gap in r²SCAN is typically 20 to 30% too narrow, by our tests."], "structure": {"cell": {"a": 5.459, "c": 10.918}, "sites": [["Ga", "2a", 0, 0, 0], ["Ga", "4d", 0, 0.5, 0.25], ["Al", "2b", 0, 0, 0.5], ["P", "8i", 0.2503, 0.2503, 0.375]], "relaxed_in": "r²SCAN", "starting_structure": "a calculated one from the Alexandria database"}, "values": {"host_band_gap_eV": 2.29, "stable_charges": [0], "transition_levels": []}, "ground_state": {"method": "r²SCAN", "program": "our DFT code", "energy_above_hull_meV_per_atom": 3, "magnetic_order": "none"}, "notes_on_the_results": {"notes": ["Charges from +2 to −2 were calculated, in a supercell of 48 atoms whose images lie 10.2 Å apart. There, at one mean-value k-point, away from Γ, VASP relaxed 17 defect structures with PBEsol, and then, with r²SCAN, the best at each charge that the defect held. A relaxation stops, often at its first step in the second functional, once it is predicted to gain under 4 meV more in the first or 8 meV in the second, and that gain is counted. One that runs out of steps may have up to 50 meV left. The size correction (after Kumagai and Oba) uses a static permittivity of 10.9. Of two sites it is on the one that is lowest at a charge of 0, by 0.00 eV in PBEsol. Its other charges were started only there, and on another site its levels may differ.", "The defect is neutral at every Fermi level, with no level found in the gap. No positive state was found to be stable in the gap. No negative state was found to be stable in the gap.", "Counting from the valence-band top, the study from r²SCAN's energies, in the same gap, has no level in the gap.", "At a charge of 0, it has 4 P at 2.36 Å, where Ga had 4 P at 2.36 Å."]}, "run_times": {"this_property": ["Our DFT code, r²SCAN single point (8 atoms, 75 k-points): 3 s on 4 vCPUs (AMD EPYC 9R45).", "Our DFT code, HSE06 single point with band energies (8 atoms, 75 k-points, bands at 3 k-points): 34 s on 16 vCPUs (AMD EPYC).", "Our DFT code, r²SCAN single point with band energies (8 atoms, 147 k-points, bands at 4 k-points): 13 s on 4 vCPUs (Intel Xeon Platinum 8259CL).", "Our DFT code, r²SCAN DFPT Γ-point phonons, permittivity and Born charges with their ground state (8 atoms, 5×5×5 k-mesh, further k-points of its own for the field's response): 97 s on 4 vCPUs (Intel Xeon Platinum 8259CL).", "pydefect, finite-size charge corrections, 14 runs: 2 s each on 4 vCPUs (AMD EPYC), summing to 28 s.", "Its runs, timed or not, include those on the perfect crystal, and the semilocal search for the defect's structures."]}}